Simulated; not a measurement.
{"material": "amorphous SiO₂/largely crystalline HfO₂ with an oxide layer of 50% Ca and 50% U", "family": "dipole layers between amorphous silica and largely crystalline hafnia", "design": {"dopant": "U", "codopant": "Ca", "share": 50}, "added_cations_1e14_per_cm2": {"Ca": 3.63, "U": 3.63}, "method": "Learned potentials made this structure. NEP89 quenched the two films, and PET-MAD relaxed them, and then, with every mass set to 25 u, melted the middle of the stack at 5000 K, held it at 3200 K for 4.5 ps, cooled it to 1400 K in 9 ps and then to 100 K, and relaxed it. r²SCAN at 500 eV (PAW, Γ point, dipole correction) then relaxed it for up to 12 steps, towards 0.12 eV/Å. Atoms tagged 0 stayed where the potentials put them, and those tagged 2 moved as one body. The undoped stacks' and crystalline oxides' values were calculated beforehand in the DFT code, with the same PAW files. A threshold shift is the vacuum step of a blank, which is the same stack with a layer of HfO₂, less this stack's.", "check_against_measurements": "This method missed its check: for six elements, differences between mean shifts were 0.32 V off, where 0.25 was allowed and predicting no change gives 0.44. That supports a large change's direction, and not its size. The other quantities are unchecked. No measured shift was compared for Ca. No measured shift was compared for U.", "limits": "There is no silicon channel, gate metal or fixed charge, and the layer was put at the interface by hand. The potentials have no explicit long-range electrostatics. PET-MAD's energies favour large dipoles more than r²SCAN's do, so it probably exaggerates differences between layers. The slab's free faces can set its gap. The melt's height is fixed by an assumed volume for each oxide, which the added thickness mostly repeats.", "note": "This is one small glass. Its step scatters from glass to glass by 0.6 to 1.2 V, depending on the layer, so only the mean of many is a prediction. A state's shares are as the DFT code divides it among the atoms, and another division would give other shares.", "zero_of_the_shifts": "The blank only adds HfO₂ to HfO₂, which should shift nothing, yet its vacuum step lies 0.26 ± 0.05 V from that of the stack with no layer, for an unknown cause. So the zero of these shifts is unsure by about that much, and those from the blank were mostly more negative than the measured ones.", "threshold_shift_of_all_cells_V": {"mean": -0.321, "standard_error": 0.074, "cells": 124, "mean_from_the_stack_with_no_layer": -0.041}, "r2SCAN": {"vacuum_step_hafnia_less_silica_eV": -0.787, "slab_gap_eV": 1.576, "highest_filled_state_shares": {"Si": 0.0, "O": 0.95, "Hf": 0.05, "Ca": 0.0, "U": 0.0}, "lowest_empty_state_shares": {"Si": 0.0, "O": 0.1, "Hf": 0.0, "Ca": 0.0, "U": 0.9}, "threshold_shift_V": -0.454, "largest_force_left_eV_per_angstrom": 0.094, "dopants": {"Ca": {"effective_coordination_number": 5.31, "oxygen_bond_angstrom": 2.342, "share_of_its_oxygens_on_Si": 0.32, "share_of_its_oxygens_on_Hf": 0.58}, "U": {"effective_coordination_number": 4.51, "oxygen_bond_angstrom": 1.998, "share_of_its_oxygens_on_Si": 0.31, "share_of_its_oxygens_on_Hf": 0.19}}, "Si_O_Si_bridges": 44, "oxygens_on_one_Si": 8, "O_O_bonds": 0}, "structure_from_the_learned_potentials": {"cell_angstrom": [10.5, 10.5, 30.0], "elements": "Si Si O O O O Si Si O Si Si Si O O Si O O O O O Si Si Si O Si Si O O Si Si O Si O O O O O Si Si O O O O O O O O O O O Si O Si O O O Si O O O Si O O O O O O O O Si Si O O O O O Hf Hf Hf O O O Hf O O O O O Hf O Hf O Hf O O O O Hf O O Hf O Hf Hf Hf O O Hf Hf O Hf O O O O O Hf O O O O O Hf Hf Hf O Hf O Hf O O O O O O Hf O O O O O Hf O Hf O O Ca O Ca O O O O O O Ca O O O Ca U U U O O O O U", "tags": "111011101000100000101010100111110001000011100110010010100101111001100101112111111212122221212121122212221112112222121112212121122211112222221121111111111111111111111111", "positions_angstrom": [[1.552, 0.011, 12.536], [8.363, 0.876, 9.488], [2.07, 5.72, 9.83], [2.651, 1.291, 7.476], [6.912, 9.373, 16.961], [8.282, 9.979, 12.302], [7.731, 9.739, 15.662], [8.625, 1.405, 6.366], [7.744, 8.52, 14.484], [2.862, 2.906, 7.406], [1.826, 6.92, 8.759], [10.411, 3.842, 6.316], [4.365, 4.721, 10.991], [6.499, 3.457, 7.64], [7.624, 4.631, 7.684], [4.256, 3.054, 6.485], [7.015, 5.874, 6.86], [8.949, 10.359, 5.944], [1.051, 1.562, 12.497], [7.37, 8.236, 5.818], [9.474, 9.275, 11.465], [3.783, 0.12, 7.513], [2.922, 4.41, 10.278], [3.461, 9.398, 6.482], [7.166, 9.636, 13.375], [7.291, 8.768, 9.024], [8.755, 1.414, 8.009], [5.863, 9.116, 12.588], [9.55, 6.179, 12.179], [8.174, 3.99, 10.536], [9.414, 4.826, 11.201], [5.605, 4.901, 12.02], [2.096, 7.242, 5.613], [6.136, 8.044, 8.134], [7.091, 1.838, 5.88], [3.013, 2.669, 13.886], [9.135, 4.276, 7.229], [0.604, 6.722, 6.1], [6.324, 7.329, 6.67], [3.176, 3.6, 8.865], [3.656, 9.534, 17.256], [2.112, 3.635, 11.446], [6.862, 4.083, 11.461], [7.843, 4.937, 9.247], [9.776, 2.42, 5.734], [9.285, 7.645, 11.372], [1.772, 8.307, 9.639], [1.421, 3.504, 6.899], [3.222, 7.095, 7.936], [8.329, 2.338, 10.289], [3.409, 7.758, 6.458], [8.639, 8.682, 8.065], [5.683, 7.969, 11.448], [4.869, 7.239, 5.949], [4.228, 8.149, 10.78], [10.0, 7.893, 5.835], [8.78, 8.806, 6.416], [2.64, 10.192, 11.359], [7.026, 10.352, 9.272], [5.611, 4.396, 13.587], [1.707, 2.999, 12.896], [6.954, 8.065, 10.439], [2.056, 10.232, 14.035], [5.224, 0.85, 7.289], [3.758, 9.966, 8.974], [8.622, 5.828, 13.445], [4.499, 0.143, 14.952], [0.204, 5.249, 5.48], [0.657, 6.54, 7.718], [3.077, 9.156, 10.194], [5.748, 2.313, 6.768], [9.434, 10.29, 10.147], [7.951, 5.806, 16.713], [6.177, 2.554, 20.84], [7.923, 2.555, 24.515], [0.0, 6.203, 15.571], [7.485, 6.144, 18.566], [5.071, 4.284, 20.365], [4.888, 7.717, 20.408], [3.506, 4.303, 18.9], [3.72, 2.58, 20.76], [2.673, 6.059, 24.509], [10.086, 7.839, 20.28], [10.364, 2.558, 24.458], [0.819, 1.139, 18.88], [7.925, 6.053, 24.51], [2.666, 9.558, 24.512], [10.318, 7.81, 22.501], [9.069, 7.807, 24.088], [1.096, 7.709, 18.858], [6.482, 9.554, 22.988], [0.987, 2.575, 20.931], [9.07, 0.804, 24.09], [0.899, 6.088, 20.887], [7.595, 4.301, 22.698], [8.836, 7.974, 18.619], [9.001, 2.628, 20.194], [3.816, 0.806, 24.088], [5.068, 0.805, 22.503], [7.598, 0.802, 22.702], [2.322, 2.685, 19.373], [5.069, 7.804, 22.501], [3.816, 7.808, 24.085], [3.819, 4.307, 24.089], [9.951, 0.802, 20.396], [6.199, 9.46, 20.833], [6.154, 7.729, 18.752], [1.233, 6.06, 22.982], [7.395, 9.53, 19.056], [6.215, 6.076, 20.869], [6.483, 6.054, 22.987], [7.596, 7.806, 22.7], [5.068, 4.305, 22.505], [10.32, 0.806, 22.502], [0.926, 9.628, 20.646], [10.365, 6.059, 24.455], [2.244, 5.937, 19.314], [2.43, 4.72, 15.962], [1.487, 1.793, 16.16], [2.346, 7.81, 22.694], [2.348, 0.809, 22.696], [3.333, 1.025, 18.819], [6.482, 2.552, 22.988], [10.19, 0.977, 17.073], [1.23, 9.559, 22.982], [8.987, 5.848, 19.955], [4.857, 0.81, 20.348], [10.36, 9.559, 24.457], [1.233, 2.558, 22.984], [2.671, 2.558, 24.514], [9.284, 10.016, 15.992], [5.165, 8.017, 15.006], [8.877, 9.536, 20.632], [9.116, 2.572, 16.725], [5.107, 9.554, 24.455], [9.07, 4.303, 24.085], [5.113, 2.554, 24.462], [5.115, 6.058, 24.461], [7.918, 9.555, 24.52], [2.347, 4.308, 22.698], [3.639, 6.097, 20.723], [10.102, 4.251, 20.449], [10.319, 4.304, 22.499], [2.15, 9.818, 18.869], [0.945, 4.313, 18.946], [1.172, 9.888, 17.094], [10.402, 8.066, 16.841], [0.341, 9.497, 12.257], [6.868, 6.41, 14.66], [0.751, 3.97, 13.792], [3.65, 7.188, 18.409], [5.051, 5.694, 16.169], [7.106, 0.295, 14.534], [2.428, 7.469, 15.713], [5.841, 6.521, 12.184], [9.275, 4.302, 15.308], [3.305, 5.555, 13.729], [6.413, 4.458, 18.82], [3.716, 9.396, 20.202], [7.456, 2.46, 18.498], [4.154, 4.113, 15.151], [4.415, 7.767, 16.658], [2.997, 0.76, 15.635], [6.17, 0.665, 18.892], [8.869, 0.468, 18.577], [4.349, 2.523, 16.268], [0.601, 6.441, 12.644], [1.551, 6.033, 14.465]]}, "structure_after_r2SCAN": {"cell_angstrom": [10.5, 10.5, 30.0], "elements": "Si Si O O O O Si Si O Si Si Si O O Si O O O O O Si Si Si O Si Si O O Si Si O Si O O O O O Si Si O O O O O O O O O O O Si O Si O O O Si O O O Si O O O O O O O O Si Si O O O O O Hf Hf Hf O O O Hf O O O O O Hf O Hf O Hf O O O O Hf O O Hf O Hf Hf Hf O O Hf Hf O Hf O O O O O Hf O O O O O Hf Hf Hf O Hf O Hf O O O O O O Hf O O O O O Hf O Hf O O Ca O Ca O O O O O O Ca O O O Ca U U U O O O O U", "tags": "111011101000100000101010100111110001000011100110010010100101111001100101112111111212122221212121122212221112112222121112212121122211112222221121111111111111111111111111", "positions_angstrom": [[1.506, 0.006, 12.519], [8.366, 0.876, 9.482], [2.065, 5.727, 9.833], [2.651, 1.291, 7.476], [6.619, 9.364, 16.711], [8.2, 9.986, 12.159], [7.474, 9.78, 15.457], [8.625, 1.405, 6.366], [7.539, 8.559, 14.291], [2.862, 2.906, 7.406], [1.826, 6.92, 8.759], [10.411, 3.842, 6.316], [4.365, 4.704, 10.944], [6.499, 3.457, 7.64], [7.624, 4.631, 7.684], [4.256, 3.054, 6.485], [7.015, 5.874, 6.86], [8.949, 10.359, 5.944], [0.998, 1.545, 12.366], [7.37, 8.236, 5.818], [9.459, 9.29, 11.408], [3.783, 0.12, 7.513], [2.914, 4.412, 10.261], [3.461, 9.398, 6.482], [7.019, 9.682, 13.17], [7.291, 8.768, 9.024], [8.755, 1.414, 8.009], [5.711, 9.18, 12.397], [9.487, 6.214, 12.087], [8.171, 3.981, 10.521], [9.415, 4.821, 11.169], [5.592, 4.899, 11.972], [2.096, 7.242, 5.613], [6.136, 8.044, 8.134], [7.091, 1.838, 5.88], [2.916, 2.619, 13.863], [9.135, 4.276, 7.229], [0.604, 6.722, 6.1], [6.324, 7.329, 6.67], [3.176, 3.6, 8.865], [3.346, 9.414, 17.143], [2.109, 3.629, 11.418], [6.853, 4.08, 11.432], [7.843, 4.937, 9.247], [9.776, 2.42, 5.734], [9.279, 7.668, 11.257], [1.719, 8.324, 9.596], [1.421, 3.504, 6.899], [3.222, 7.095, 7.936], [8.324, 2.334, 10.285], [3.409, 7.758, 6.458], [8.639, 8.682, 8.065], [5.604, 7.945, 11.346], [4.869, 7.239, 5.949], [4.151, 8.057, 10.672], [10.0, 7.893, 5.835], [8.78, 8.806, 6.416], [2.608, 10.126, 11.37], [7.026, 10.352, 9.272], [5.598, 4.409, 13.541], [1.647, 2.958, 12.829], [6.928, 8.027, 10.414], [1.983, 10.341, 14.038], [5.224, 0.85, 7.289], [3.758, 9.966, 8.974], [8.513, 5.909, 13.32], [4.343, 0.137, 15.103], [0.204, 5.249, 5.48], [0.657, 6.54, 7.718], [3.037, 9.139, 10.161], [5.748, 2.313, 6.768], [9.473, 10.309, 10.101], [7.736, 5.743, 16.511], [5.808, 2.503, 20.557], [7.538, 2.511, 24.242], [-0.142, 6.118, 15.491], [7.157, 6.094, 18.332], [4.717, 4.225, 20.093], [4.532, 7.658, 20.14], [3.166, 4.257, 18.659], [3.342, 2.487, 20.45], [2.289, 6.016, 24.235], [9.734, 7.791, 20.028], [9.98, 2.514, 24.184], [0.487, 1.031, 18.707], [7.54, 6.01, 24.236], [2.282, 9.515, 24.239], [9.934, 7.766, 22.228], [8.685, 7.763, 23.814], [0.788, 7.707, 18.605], [6.098, 9.511, 22.714], [0.628, 2.559, 20.647], [8.686, 0.76, 23.816], [0.536, 6.047, 20.602], [7.211, 4.257, 22.425], [8.521, 7.945, 18.358], [8.642, 2.596, 19.904], [3.432, 0.762, 23.814], [4.684, 0.761, 22.23], [7.213, 0.758, 22.428], [1.959, 2.632, 19.064], [4.685, 7.76, 22.227], [3.432, 7.764, 23.811], [3.435, 4.263, 23.816], [9.562, 0.769, 20.162], [5.83, 9.41, 20.554], [5.835, 7.703, 18.472], [0.849, 6.016, 22.708], [7.065, 9.494, 18.81], [5.845, 6.044, 20.575], [6.098, 6.01, 22.713], [7.212, 7.762, 22.426], [4.684, 4.261, 22.231], [9.936, 0.762, 22.228], [0.546, 9.557, 20.43], [9.981, 6.015, 24.181], [1.911, 5.887, 19.057], [2.332, 4.697, 15.874], [1.326, 1.873, 16.243], [1.962, 7.766, 22.42], [1.964, 0.765, 22.423], [2.999, 0.979, 18.444], [6.098, 2.508, 22.714], [9.928, 0.983, 16.88], [0.846, 9.515, 22.709], [8.631, 5.814, 19.717], [4.508, 0.762, 20.065], [9.976, 9.515, 24.184], [0.849, 2.514, 22.711], [2.287, 2.515, 24.24], [9.027, 10.05, 15.774], [4.928, 7.978, 14.808], [8.506, 9.494, 20.385], [8.841, 2.544, 16.487], [4.723, 9.511, 24.182], [8.686, 4.259, 23.812], [4.729, 2.511, 24.188], [4.731, 6.015, 24.187], [7.534, 9.511, 24.247], [1.963, 4.264, 22.425], [3.259, 6.057, 20.491], [9.758, 4.203, 20.179], [9.935, 4.26, 22.226], [1.772, 9.723, 18.693], [0.598, 4.274, 18.659], [0.921, 9.896, 16.833], [10.108, 8.068, 16.581], [0.272, 9.502, 12.287], [6.713, 6.45, 14.502], [0.645, 3.922, 13.688], [3.378, 7.093, 18.193], [4.943, 5.712, 16.047], [6.884, 0.339, 14.318], [2.219, 7.479, 15.501], [5.775, 6.528, 12.134], [9.027, 4.307, 15.157], [3.233, 5.424, 13.656], [6.085, 4.414, 18.568], [3.349, 9.375, 19.963], [7.098, 2.412, 18.2], [4.08, 4.07, 15.056], [4.198, 7.728, 16.467], [2.827, 0.744, 15.774], [5.828, 0.614, 18.621], [8.54, 0.44, 18.314], [4.344, 2.569, 16.218], [0.531, 6.456, 12.588], [1.426, 5.933, 14.386]]}, "run_times": ["melt and quench of 2 cells with the learned potential PET-MAD, 64 runs (168 atoms): 3,967 to 7,503 s each on 4 vCPUs (AMD EPYC).", "r²SCAN relaxation, 128 runs (168 atoms): 435 to 2,648 s each on 16 vCPUs (AMD EPYC, Intel Xeon).", "HSE06 single point, 4 runs (168 atoms): 721 to 2,052 s each on 16 vCPUs (AMD EPYC, Intel Xeon)."]}